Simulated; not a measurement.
{"formula": "RbMnRuCl6", "space_group": "P312", "property": "a calculation that gave no result", "of": {"calculation": "a fit to the energies of spin orders", "settings": {"transition": "Curie"}}, "method": {"name": "a fit to the energies of spin orders, for the crystal as relaxed in r²SCAN+U+rVV10 (U = 1.7 eV on Mn)", "program": "The DFT code for the ground state"}, "notes": ["The remaining notes are on the crystal's structure and ground state.", "r²SCAN+U+rVV10 can choose the wrong magnetic order, or give one to a crystal that really has none."], "caution": "Some of these results are doubtful; see the notes after them.", "structure": {"cell": {"a": 6.338, "c": 7.273}, "sites": [["Rb", "1a", 0, 0, 0], ["Mn", "1d", "1/3", "2/3", 0.5], ["Ru", "1f", "2/3", "1/3", 0.5], ["Cl", "6l", 0.3748, 0.0188, 0.6906]], "relaxed_in": "r²SCAN+U+rVV10 (U = 1.7 eV on Mn)", "starting_structure": "a calculated one from the Alexandria database"}, "ground_state": {"method": "r²SCAN+U+rVV10", "program": "dft", "energy_above_hull_meV_per_atom": 46, "magnetic_order": "ferrimagnetic"}, "notes_on_the_results": {"notes": ["Those differ slightly, which adds to the error of any difference between the runs, and can by itself fail a check.", "The calculation in r²SCAN+U+rVV10 (U = 1.7 eV on Mn) gave no ordering temperature. The couplings were to be fitted to the energies of collinear orders. 13 runs were made, in cells of up to 18 atoms, of which 3 are left out, for moments that changed their sizes or directions. The k-meshes have 36 to 81 points. The order's distortion, which is averaged out of the structure, is left out of these runs too. It lowers the calculated order, so the model can understate that order's stability and its ordering temperature. That leaves too few to fix the couplings, so there are no values. Spins that turn over or change size with their order don't follow a Heisenberg model.", "The remaining notes are on the crystal's structure and ground state.", "A distortion to a lower symmetry strains the crystal by up to 0.4% and shifts atoms by up to 0.02 Å, which is averaged out in the structure that is given.", "The crystal has moments on Ru, which has no U, and in our tests on such compounds the gap in r²SCAN+U+rVV10 was typically a third of HSE06's.", "The ground state leaves out spin–orbit coupling, which is strong on Ru, and can change or remove the moments, and with them the order and any gap."]}, "run_times": {"this_calculation": ["r²SCAN+U+rVV10 single point, 2 runs (9 atoms, 81 k-points, spin-polarised): 2.2 to 9.0 min each on 4 vCPUs (Intel Xeon).", "r²SCAN+U+rVV10 single point, 3 runs (18 atoms, 48 k-points, spin-polarised): 83 s to 7.2 min each on 16 vCPUs (Intel Xeon), summing to 11 min.", "r²SCAN+U+rVV10 single point, 8 runs (18 atoms, 36 k-points, spin-polarised): 12 to 30 s each on 16 vCPUs, summing to 2.6 min.", "Together these used 4.2 vCPU-hours."]}}